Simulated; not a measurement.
{"formula": "Al3CrO6", "space_group": "Pc", "property": "relaxed structure and formation energy", "method": {"name": "r²SCAN+U (U = 1 eV on Cr)", "program": "dft", "known_error": "On oxides and halides with a U in our tests, it missed measured formation enthalpies by 0.03 eV per atom and volumes by 1% on average. Its competing phases and elements may have used any of our builds. Put on one zero, their energies agreed within 0.13 meV per atom in nine of ten, but about one magnetic run in fifty ended in another state."}, "notes": ["A learned potential took the relaxation's first steps, and DFT finished it. No distortion of lower symmetry was looked for, except any that an order of spins or orbitals brings, so the crystal may be unstable against one.", "The hull is built from a list of measured and predicted phases of these elements, in the same method. Most of those were relaxed by a learned potential and then loosely by DFT, which in a few left the potential's cell as it was.", "The energies of the metals with a U, and of O₂, F₂ and Cl₂, each have a shift that is fitted to measured formation enthalpies.", "A label such as Al1 counts that element's sites, in the structure's order.", "The formation energy is relative to fcc Al, Cr's fitted energy and O₂'s fitted energy.", "The relaxed crystal is itself among the listed phases, one from the Materials Project.", "Its gap is called direct or indirect in the zone of the magnetic cell, which is twice as large as the crystal's primitive cell and folds its bands.", "In our tests on oxides, the gap in r²SCAN with a U missed measured ones by 0.5 eV on average, and was about as often too wide as too narrow.", "r²SCAN+U can choose the wrong magnetic order, or give one to a crystal that really has none."], "structure": {"cell": {"a": 5.186, "b": 4.821, "c": 7.096, "beta": 95.73}, "sites": [["Al", "2a", 0, 0.0016, 0], ["Al", "2a", 0.09, 0.4976, 0.7058], ["Al", "2a", 0.4932, 0.4983, 0.5025], ["Cr", "2a", 0.595, 0.0019, 0.2031], ["O", "2a", 0.141, 0.3429, 0.9496], ["O", "2a", 0.2842, 0.1994, 0.5972], ["O", "2a", 0.442, 0.3623, 0.2573], ["O", "2a", 0.6478, 0.1643, 0.9551], ["O", "2a", 0.7945, 0.3099, 0.599], ["O", "2a", 0.9555, 0.154, 0.2581]], "relaxed_in": "r²SCAN+U (U = 1 eV on Cr)", "before_relaxation": {"source": "a calculated one from the Materials Project", "space_group": "Pc", "cell": {"a": 5.181, "b": 4.815, "c": 7.088, "beta": 95.74}, "sites": [["Al", "2a", 0, 0.0016, 0], ["Al", "2a", 0.0906, 0.4978, 0.7057], ["Al", "2a", 0.4935, 0.4982, 0.5027], ["Cr", "2a", 0.5952, 0.0018, 0.2029], ["O", "2a", 0.1414, 0.343, 0.9496], ["O", "2a", 0.2845, 0.1995, 0.5972], ["O", "2a", 0.4424, 0.3623, 0.2573], ["O", "2a", 0.6484, 0.1647, 0.9548], ["O", "2a", 0.7951, 0.3102, 0.5988], ["O", "2a", 0.9563, 0.1538, 0.2581]]}}, "values": {"formation_energy_eV_per_atom": -3.125, "energy_above_hull_meV_per_atom": 17, "band_gap_eV": 3.72, "gap_is_direct": false, "least_direct_gap_eV": 3.73, "density_g_per_cm3": 4.31, "volume_Å3_per_atom": 8.83, "magnetic_order": "antiferromagnetic", "kind_of_order_is_decided_in_this_method": true, "net_moment_μB_per_formula_unit": 0.0, "dimensions_of_bonding": 3, "is_polar": true, "nearest_neighbours_Å": {"Al–O": 1.84, "Cr–O": 1.95}, "neighbours": {"Al1, Al2 and Al3": "6 O at 1.84 to 2.02 Å [AlO₆ octahedron, angles 79 to 103°]", "Cr": "6 O at 1.95 to 2.01 Å [CrO₆ octahedron, angles 80 to 102°]", "O1": "4 Al at 1.85 to 2.02 Å", "O2, O3, O5 and O6": "3 Al at 1.84 to 2.01 Å and 1 Cr at 1.96 to 2.01 Å", "O4": "2 Al at 1.86 and 1.98 Å and 2 Cr at 1.95 and 1.97 Å"}, "shortest_distances_of_other_pairs_Å": {"Al–Al": 2.66, "Al–Cr": 2.66, "Cr–Cr": 3.55}, "lowest_mixture_of_other_formulas": [{"formula": "Al2O3", "space_group": "R-3c", "share_of_atoms": 0.75, "formation_energy_eV_per_atom": -3.397, "structure_is_from": "the Materials Project"}, {"formula": "Cr2O3", "space_group": "R-3c", "share_of_atoms": 0.25, "formation_energy_eV_per_atom": -2.375, "structure_is_from": "the Materials Project"}], "energy_above_that_mixture_meV_per_atom": 17}, "notes_on_the_results": {"notes": ["Through its 6 O, Al1 shares a face with 1 Cr, edges with 2 Al and 1 Cr, and corners with 8 Al (Al–O–Al 121 to 136°) and 1 Cr. Through its 6 O, Al2 shares a face with 1 Al, edges with 3 Al, and corners with 5 Al (Al–O–Al 121 to 131°) and 4 Cr. Through its 6 O, Al3 shares a face with 1 Al, edges with 1 Al and 2 Cr, and corners with 7 Al (Al–O–Al 122 to 136°) and 2 Cr. Through its 6 O, Cr shares a face with 1 Al, edges with 3 Al, and corners with 7 Al and 2 Cr (Cr–O–Cr 129°).", "Another structure of this formula, one from the Materials Project in space group R3, lies 1 meV per atom below the crystal, which counts as a tie, and has nearly the same volume.", "Occupations of the d shells' natural orbitals, out of 1 for each spin, with U = 1 eV on Cr: Cr, majority 0.99 × 3, 0.32, 0.30 and minority 0.24 × 2, 0.09, 0.08 × 2."]}, "run_times": {"relaxation_and_ground_state": ["The learned potential PET-OMat, first guess at the structure, which DFT may not use (20 atoms): 10 s on 4 vCPUs (Intel Xeon).", "r²SCAN+U single point, 7 runs (20 atoms): from 15 s (60 k-points, light settings) to 30 s (60 k-points, spin-polarised) on 4 vCPUs (AMD EPYC), summing to 2.3 min.", "r²SCAN+U single point, 15 runs (spin-polarised): from 10 s (20 atoms, 60 k-points, light settings) to 37 s (40 atoms, 112 k-points) on 16 vCPUs (AMD EPYC), summing to 4.2 min.", "r²SCAN+U relaxation (20 atoms, 60 k-points, spin-polarised, 5 steps): 16 s on 16 vCPUs (AMD EPYC).", "r²SCAN+U single point with band energies, 2 runs (40 atoms, 112 k-points, spin-polarised): 33 s (bands at 14 k-points) and 77 s (bands at 67 k-points) on 16 vCPUs (AMD EPYC).", "Together these used 1.8 vCPU-hours."]}}